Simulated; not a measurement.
{"formula": "C18H22N4O6", "space_group": "P-1", "property": "refractive index and optical absorption", "method": {"name": "r²SCAN+rVV10 by independent particles, moved to HSE06's gap, without excitons, local fields, phonons or spin–orbit coupling", "program": "dft", "known_error": "In our tests on three crystals of molecules or rare-gas atoms the refractive index was 6 to 9% too high, partly because their relaxed cells are denser than the measured ones."}, "notes": ["Local fields, which are strong in a molecule or a molecular ion, would lower the index most along its bonds, and can halve the birefringence, though they hardly changed a carbonate's.", "The onsets rest on HSE06's gap, which is too narrow in such crystals, and leave out excitons, which lower a real edge and so take back much of that error, or reverse it. In our two tests, that gap lay 0.3 and 0.4 eV above the measured edge of absorption.", "Coordinates of k are in the reciprocal axes of the conventional cell.", "The remaining notes are on the crystal's structure and ground state.", "In a crystal of molecules, the gap in r²SCAN+rVV10 was typically 35 to 45% narrower than by G₀W₀ in our tests."], "values": {"refractive_index_at_long_wavelengths": 1.69, "electronic_permittivity": 2.87, "refractive_index_at_589_nm": 1.72, "refractive_index_at_589_nm_by_polarisation": {"at 52° from b": 1.5, "at 30° from a": 1.8, "at 37° from c": 1.85}, "birefringence_at_long_wavelengths": 0.326, "birefringence_at_589_nm": 0.356, "abbe_number": 33, "onset_of_direct_absorption_at_1_per_μm_eV": 4.93, "onset_above_band_gap_eV": 0.44, "onset_of_direct_absorption_at_10_per_μm_eV": 5.34, "direct_absorption_at_589_nm_per_μm": 0, "efficiency_of_an_ideal_solar_cell_0.5_μm_thick_by_direct_absorption_percent": 0.0}, "structure": {"cell": {"a": 4.988, "b": 5.277, "c": 16.575, "alpha": 100.09, "beta": 92.16, "gamma": 92.05}, "sites": [["C", "2i", 0.0336, 0.2426, 0.0797], ["C", "2i", 0.0769, 0.0766, 0.1423], ["C", "2i", 0.0791, 0.4853, 0.4611], ["C", "2i", 0.0949, 0.905, 0.7929], ["C", "2i", 0.117, 0.7773, 0.2606], ["C", "2i", 0.2446, 0.2476, 0.4523], ["C", "2i", 0.2804, 0.9009, 0.1391], ["C", "2i", 0.3002, 0.7489, 0.1991], ["C", "2i", 0.4343, 0.2166, 0.3833], ["H", "2i", 0.06, 0.5259, 0.5924], ["H", "2i", 0.1125, 0.0732, 0.4426], ["H", "2i", 0.1288, 0.6606, 0.3082], ["H", "2i", 0.2104, 0.6569, 0.4624], ["H", "2i", 0.2178, 0.4145, -0.0047], ["H", "2i", 0.2525, 0.7673, 0.7861], ["H", "2i", 0.2835, 0.0024, 0.6624], ["H", "2i", 0.3604, 0.2395, 0.5091], ["H", "2i", 0.432, 0.2545, 0.0532], ["H", "2i", 0.4189, 0.8801, 0.0897], ["H", "2i", 0.4545, 0.6098, 0.1991], ["O", "2i", 0.1904, 0.6667, 0.9302], ["O", "2i", 0.4073, 0.9782, 0.6139], ["O", "2i", 0.4426, 0.3508, 0.3303], ["N", "2i", 0.0752, 0.051, 0.7353], ["N", "2i", 0.2414, 0.2873, 0.0349]], "relaxed_in": "r²SCAN+rVV10", "starting_structure": "a measured one from the Crystallography Open Database"}, "ground_state": {"method": "r²SCAN+rVV10", "program": "dft", "energy_above_hull_meV_per_atom": 150, "magnetic_order": "none"}, "notes_on_the_results": {"notes": ["Every transition is moved up by 1.29 eV, which makes the least direct gap 4.56 eV, as in HSE06. The band gap in HSE06 is 4.48 eV, and without phonons nothing is absorbed between the two.", "The transition across r²SCAN+rVV10's least direct gap, at the zone-boundary point k = (0, 0.5, 0), is forbidden or nearly so: its Kane energy 2|p|²/m is under 0.01 eV. The first transition at that point whose mean Kane energy is 1 eV or more lies 0.79 eV higher.", "Direct absorption that is under 1 per μm, but can still matter in a thick piece, begins at the least direct gap of 4.56 eV.", "Some polarisation reaches 1 per μm at 4.70 eV, and at 5.33 eV all of them do, a spread of 0.63 eV. The first polarisation lies at 14° from c and the last at 52° from b, 65° apart. In between, the strongest absorption falls back to 0.15 per μm, at 5.08 eV.", "Up to 12 eV, the mean ε₂, smoothed by 0.1 eV, has peaks of 2.6 at 5.6 eV, 3.2 at 6.4 eV, 1.9 at 7.3 eV and 2.4 at 8.5 eV.", "The remaining notes are on the crystal's structure and ground state.", "Its volume ends 7% smaller than in the measured structure from which it began. The calculation leaves out thermal and zero-point expansion."]}, "run_times": {"this_property": ["HSE06 single point with band energies (50 atoms, 12 k-points, bands at 9 k-points): 25 s on 16 vCPUs (Intel Xeon).", "r²SCAN+rVV10 single point with independent-particle optics (50 atoms, 48 k-points, 12-point k-mesh for the optics, 186 bands, k·p interpolation between the k-points): 15 s on 16 vCPUs (AMD EPYC).", "r²SCAN+rVV10 single point with independent-particle optics (50 atoms, 48 k-points, 1 k-point for the optics, 68 empty bands): 28 s on 16 vCPUs (Intel Xeon).", "Together these used 18 vCPU-minutes."]}}